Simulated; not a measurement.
{"formula": "GaAlAs2", "space_group": "P-4m2", "property": "surface energy and band edges", "of": {"face": "(0 0 1)", "termination": "half a plane of Ga, with As at 1.42 Å beneath it as cut"}, "method": {"name": "r²SCAN on a slab, with HSE06 for the band edges that are marked so", "program": "dft", "known_error": "In our tests on ten faces, ionisation energies were on average 0.4 eV off in HSE06 and 0.8 in r²SCAN, and up to 1.1 and 1.7 too low (MgO), and seven faces' affinities 0.3 and 0.4 eV off on average, and up to 0.9 and 1.2; the surface energy is untested."}, "notes": ["The band edges are the crystal's own, and leave out the face's states in the gap.", "The cut leaves half of one plane on each side, and a face that ends in a whole plane can have very different values.", "The cut breaks 12.4 Ga–As (2.46 Å) bonds per nm², for the two new faces together.", "The slab is bare and stoichiometric. A learned potential (PET-OMat) chose its cut and starting positions, from which r²SCAN relaxed it, with its middle held. A reconstruction may have been missed.", "The remaining notes are on the crystal's structure and ground state.", "The gap in r²SCAN is typically 20 to 30% too narrow, by our tests."], "caution": "Some of these results are doubtful; see the notes after them.", "structure": {"cell": {"a": 4.013, "c": 5.668}, "sites": [["Ga", "1a", 0, 0, 0], ["Al", "1c", 0.5, 0.5, 0.5], ["As", "2g", 0, 0.5, 0.2507]], "relaxed_in": "r²SCAN", "starting_structure": "an ordered model of a disordered alloy, made by putting other elements into a structure from the Materials Project or the Crystallography Open Database and relaxing it with the learned potential PET-OMat", "slab": {"atoms": 32, "thickness_A": 22.7, "surface_cell": {"a": 5.68, "b": 5.68, "gamma": 90.0}}}, "values": {"surface_energy_J_per_m2": 0.95, "ionisation_energy_eV": 5.11, "electron_affinity_eV": 3.64, "ionisation_energy_hse06_eV": 5.27, "electron_affinity_hse06_eV": 3.42, "gap_at_face_eV": 1.05, "empty_surface_states_below_conduction_bottom_eV": 0.42, "tensile_surface_stress_averaged_over_directions_N_per_m": 0.0, "outer_atoms_move_out_from_slab_middle_A": {"Ga": -1.2}}, "ground_state": {"method": "r²SCAN", "program": "dft", "energy_above_hull_meV_per_atom": 4, "magnetic_order": "none"}, "notes_on_the_results": {"notes": ["Relaxing moves Ga atoms by up to 1.2 Å, so the values are of a face that has rearranged, and may no longer end as it was cut."]}, "run_times": {"this_property": ["The learned potential PET-OMat, first guess at the structure, which DFT may not use (4 atoms): 8 s on 4 vCPUs (Intel Xeon).", "The learned potential PET-OMat, screening and relaxations of candidate slabs, 3 runs (at most 128 atoms): from 24 s (1 face) to 1.9 min (12 faces) on 16 vCPUs (Intel Xeon), summing to 2.7 min.", "r²SCAN single point, 12 runs: from 6 s (4 atoms, 120 k-points) to 51 s (28 atoms, 12 k-points, cell with vacuum) on 4 vCPUs (AMD EPYC), summing to 4.4 min.", "r²SCAN single point (40 atoms, 12 k-points, cell with vacuum): 26 s on 16 vCPUs (Intel Xeon).", "r²SCAN relaxation in a fixed cell, 6 runs (cell with vacuum): from 10 s (32 atoms, 9 k-points, 2 steps) to 25 s (40 atoms, 6 k-points, 5 steps) on 16 vCPUs, summing to 1.7 min.", "r²SCAN single point with band energies, 3 runs (cell with vacuum): from 27 s (32 atoms, 16 k-points, bands at 17 k-points) to 52 s (40 atoms, 12 k-points, bands at 22 k-points) on 16 vCPUs (AMD EPYC), summing to 1.9 min.", "r²SCAN single point with band energies, 2 runs (4 atoms, bands at 1 k-point): 5 s (72 k-points) and 6 s (245 k-points) on 4 vCPUs (AMD EPYC).", "HSE06 single point with band energies (4 atoms, 245 k-points, bands at 2 k-points): 19 s on 16 vCPUs (AMD EPYC).", "HSE06 single point, 3 runs (cell with vacuum): from 68 s (16 atoms, 9 k-points) to 5.6 min (28 atoms, 6 k-points) on 16 vCPUs (AMD EPYC), summing to 8.7 min.", "Together these used 4.5 vCPU-hours.", "These runs were for 3 cuts of its faces together."]}}